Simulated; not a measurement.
{"formula": "Co5SiB2", "space_group": "I4/mcm", "property": "Bader charges", "method": {"name": "r²SCAN, with Bader's analysis of the density", "program": "our DFT code", "known_error": "In our tests on over 100 crystals, our DFT code's and VASP's mean charges of an element differed by 0.01 e in the median, and by about 0.3 e at most, in perchlorates, where our DFT code's match a calculation with all the electrons."}, "notes": ["Sites are numbered by element in the order of the structure's list, and are given only where an element's atoms differ by 0.05 e or more.", "A Bader charge is not an oxidation state: in a salt it's usually smaller, and in an alloy it also counts how the atoms share the space.", "Our own script averages the atoms' charges, and gives any maximum of the density on a bond between two like atoms of a non-metal or metalloid to those atoms.", "Electrons between the atoms, as in an electride, count as an atom's unless the density has a maximum there.", "The remaining notes are on the crystal's structure and ground state.", "r²SCAN puts the magnetic metals Cr, Fe and Co too low in energy beside many of their compounds, so one that has been made can seem unstable, most of all where that element is among its competing phases.", "r²SCAN can give a metal moments that are too large, or that the real one lacks, and can choose the wrong order."], "caution": "The crystal's structure or ground state is in some doubt; see the notes after the results.", "values": {"mean_charges_e": {"Co": 0.09, "Si": 0.21, "B": -0.32}, "charges_of_unlike_sites_e": {"Co1": 0.14, "Co2": 0.07}, "mean_basin_volumes_Å3": {"Co": 9.8, "Si": 10.8, "B": 7.0}}, "structure": {"cell": {"a": 5.504, "c": 9.757}, "sites": [["Co", "4c", 0, 0, 0], ["Co", "16l", 0.1624, 0.6624, 0.137], ["Si", "4a", 0, 0, 0.25], ["B", "8h", 0.3727, 0.8727, 0]], "relaxed_in": "r²SCAN", "starting_structure": "a calculated one, made by putting other elements into a structure from the Materials Project or the Crystallography Open Database and relaxing it with the learned potential PET-OMat"}, "ground_state": {"method": "r²SCAN", "program": "our DFT code", "energy_above_hull_meV_per_atom": 17, "magnetic_order": "ferromagnetic", "kind_of_order_is_decided_in_this_method": false}, "notes_on_the_results": {"notes": ["The remaining notes are on the crystal's structure and ground state.", "The magnetic order is undecided, since the lowest states are too close to rank with confidence."]}, "run_times": {"this_property": ["Our DFT code, r²SCAN single point with Bader charges (16 atoms, 600 k-points, spin-polarised): 37 s on 16 vCPUs (AMD EPYC)."]}}